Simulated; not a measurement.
{"formula": "BaMgO2", "space_group": "P4/nmm", "property": "point defect", "of": {"defect": "interstitial H"}, "method": {"name": "r²SCAN supercell at one k-point, searched from several starting structures in PBEsol, relaxed in VASP, given its energies by single points in our DFT code, corrected for its size, and set against HSE06's band edges", "program": "VASP 6.6.1 for the supercells' structures, with our DFT code for their energies, our DFT code for the band edges and the permittivity, and pydefect 0.10.1 for the correction", "known_error": "Hydrogen's levels were 0.07 eV from measured ones on average in eight semiconductors, though in wide gaps it came out deep where a shallow state is also seen; formation energies were 0.5 eV off for Schottky and Frenkel pairs, nearly all in halides, and a like calculation of neutral oxygen vacancies was 0.8 eV off. All those tests but the oxygen vacancies' had VASP's energies for the supercells, and not our DFT code's. The cells weren't relaxed again in our DFT code, which would usually change the energies only slightly."}, "notes": ["Charges from +1 to −1 were calculated, in a supercell of 64 atoms whose images lie 11.1 Å apart. There, at one mean-value k-point, away from Γ, VASP relaxed twelve defect structures with PBEsol, and then, with r²SCAN, the best at each charge that the defect held. A relaxation stops, often at its first step in the second functional, once it is predicted to gain under 4 meV more in the first or 8 meV in the second, and that gain is counted. One that runs out of steps may have up to 50 meV left. The size correction (after Kumagai and Oba) uses a static permittivity of 19.3 to 19.4 by axis.", "Only its likeliest places were calculated, so a lower one may have been missed. Only the nearest neighbours are listed, so longer bonds may be left out. HSE06 often makes so wide a gap too narrow, by a few tenths of an eV or, in the widest, by over 2 eV, so levels may lie further from one edge or both than is given, and one just inside the true gap may be missed. The edges' error also passes into the formation energies of charged states, and of those with a shallow or localised carrier.", "The remaining notes are on the crystal's structure and ground state.", "The gap in r²SCAN is typically 20 to 30% too narrow, by our tests."], "caution": "Some of these results are doubtful; see the notes after them.", "values": {"host_band_gap_eV": 4.19, "stable_charges": [1, -1], "transition_levels": [{"charges": "+1/-1", "above_valence_band_eV": 3.07, "below_conduction_band_eV": 1.11}], "formation_energy_with_fermi_level_at_valence_band_top_eV": {"+1": -1.3, "-1": 4.84}, "formation_energy_with_fermi_level_in_mid_gap_eV": 0.79, "growth_for_these_energies": {"favours_the_defect": "most", "chemical_potentials_from_elements_at_0_K_eV": {"H": -0.71}, "in_equilibrium_with": ["H₂ gas at 1000 K and 1 bar"]}}, "structure": {"origin_choice": 2, "cell": {"a": 3.935, "c": 7.799}, "sites": [["Ba", "2c", 0.25, 0.25, 0.3227], ["Mg", "2c", 0.25, 0.25, 0.921], ["O", "2a", 0.75, 0.25, 0], ["O", "2c", 0.25, 0.25, 0.6609]], "relaxed_in": "r²SCAN", "starting_structure": "a calculated one from the Alexandria database"}, "ground_state": {"method": "r²SCAN", "program": "our DFT code", "energy_above_hull_meV_per_atom": 35, "magnetic_order": "none"}, "notes_on_the_results": {"notes": ["Aligned by the mean electrostatic potential, HSE06's valence-band top lies 0.80 eV below r²SCAN's, and its conduction-band bottom 0.25 eV above r²SCAN's, whose gap is 3.14 eV with the supercell's settings. Unless it is said below, a deep level stays put while those edges move, so its depth changes by that edge's shift.", "The formation energies and levels are from single points in our DFT code with r²SCAN, at the same k-point, on the structures that VASP relaxed: the perfect cell's and the defect's at charges of +1, 0 and −1, and also as the trapped electron distorts it. The elements' energies are our DFT code's too, as the chemical potentials are. The structures, the spins and the orbitals that decide which states count are VASP's. So are r²SCAN's own gap and band edges above.", "The level (+1/−1) takes more than one electron at once (negative U), and there the charge 0 lies 0.53 eV higher with its electron self-trapped (and its self-interaction taken out).", "At a charge of +1, it has 1 O at 0.97 Å. At a charge of −1, it has 4 Ba at 2.34 Å and 4 O at 2.57 Å.", "These further numbers aren't settled. The distortion that traps the electron costs 1.82 eV, so that its light would peak at 1.78 eV.", "With the Fermi level at the valence-band top, the formation energy is 2.30 eV at a charge of 0. By these runs that charge is never stable.", "H₂ is taken as no richer than at 1000 K and 1 bar, and all else is at 0 K. Steam and hydrogen's other gaseous compounds are counted only as solids at 0 K, so in a crystal that hydrogen reduces easily the true formation energy is higher. With the Fermi level less than 1.30 eV above the valence-band top its energy is below zero, so it would form until it had pushed the Fermi level back."]}, "run_times": {"this_property": ["Our DFT code, r²SCAN single point (8 atoms, 64 k-points): 3 s on 4 vCPUs (AMD EPYC).", "Our DFT code, HSE06 single point with band energies (8 atoms, 75 k-points, bands at 3 k-points): 34 s on 16 vCPUs (Intel Xeon).", "Our DFT code, r²SCAN single point with band energies (8 atoms, 144 k-points, bands at 4 k-points): 4 s on 4 vCPUs (AMD EPYC).", "Our DFT code, r²SCAN DFPT Γ-point phonons, permittivity and Born charges with their ground state (8 atoms, 64 k-points, further k-points of its own for the field's response): 36 s on 4 vCPUs (AMD EPYC).", "pydefect, finite-size charge corrections, 19 runs: 1 to 3 s each on 4 vCPUs, summing to 34 s.", "Our DFT code, r²SCAN single point, 5 runs (1 k-point): from 30 s (65 atoms, charged cell) to 64 s (65 atoms, spin-polarised) on 4 vCPUs (Intel Xeon), summing to 3.5 min.", "Our DFT code, r²SCAN single point with band energies (8 atoms, 144 k-points, bands at 18 k-points): 21 s on 4 vCPUs (Intel Xeon).", "Its runs, timed or not, include those on the perfect crystal, and any on an element, but not those behind its hull of competing phases."]}}